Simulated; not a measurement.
{"formula": "CuV3O8", "space_group": "P-1", "property": "surface energy and band edges", "of": {"face": "(0 1 0)", "termination": "VO, with O at 0.37 Å beneath it as cut"}, "method": {"name": "r²SCAN on a slab", "program": "dft", "known_error": "Magnets with a gap are untested, and on ten faces of other crystals ionisation energies were on average 0.8 eV too low in r²SCAN and 0.4 eV off in HSE06, and up to 1.7 and 1.1 too low."}, "notes": ["The slab was started in the crystal's magnetic order, and no other was tried at the face.", "The moments are sizes, for each element's outermost atoms, however deep those lie. Each is within a sphere whose radius is about 0.4 of its atom's shortest bond, so a change in that bond at the face changes the value by that alone.", "The cut breaks 6.3 V–O (1.76 Å) bonds per nm², for the two new faces together.", "The slab's atoms weren't shaken in DFT, so any distortion that orders the orbitals at the face may have been missed. In our tests with a U on six faces whose ions have a choice of orbitals, shaking lowered two surface energies, by 12 and 23%.", "The slab is bare and stoichiometric. A learned potential (PET-OMat) chose its cut and starting positions, from which r²SCAN relaxed it, with its middle held. A reconstruction may have been missed.", "The remaining notes are on the crystal's structure and ground state.", "r²SCAN binds monovalent Cu in oxides too weakly against divalent Cu and the metal, by about 0.1 eV for each Cu atom in our test against measurement. So it makes Cu₂O unstable against CuO and Cu, though the real one is stable.", "r²SCAN can choose the wrong magnetic order, or give one to a crystal that really has none."], "caution": "Some of these results are doubtful; see the notes after them.", "structure": {"cell": {"a": 4.88, "b": 5.186, "c": 6.547, "alpha": 82.51, "beta": 88.49, "gamma": 66.7}, "sites": [["Cu", "1a", 0, 0, 0], ["V", "1b", 0, 0, 0.5], ["V", "2i", 0.3659, 0.3225, 0.7257], ["O", "2i", 0.2161, 0.2368, 0.9389], ["O", "2i", 0.2324, 0.2127, 0.5361], ["O", "2i", 0.2356, 0.8515, 0.2595], ["O", "2i", 0.2533, 0.6916, 0.6776]], "relaxed_in": "r²SCAN", "starting_structure": "a calculated one from the Open Quantum Materials Database", "slab": {"atoms": 120, "thickness_A": 23.6, "surface_cell": {"a": 6.55, "b": 9.76, "gamma": 88.5}}}, "values": {"surface_energy_J_per_m2": 0.24, "ionisation_energy_eV": 6.35, "electron_affinity_eV": 5.93, "gap_at_face_eV": 0.43, "tensile_surface_stress_averaged_over_directions_N_per_m": 1.7, "outer_atoms_move_out_from_slab_middle_A": {"O": -0.22, "V": -1.52}, "moment_within_spheres_of_topmost_atoms_μB": {"Cu": 0.0, "V": 0.0}, "their_moment_within_spheres_in_the_crystal_μB": {"Cu": 0.61, "V": 0.03}}, "ground_state": {"method": "r²SCAN", "program": "dft", "energy_above_hull_meV_per_atom": 27, "magnetic_order": "ferrimagnetic"}, "notes_on_the_results": {"notes": ["Relaxing forms new Cu–O bonds of 1.91 Å.", "It moves V atoms by up to 1.6 Å, so the values are of a face that has rearranged, and may no longer end as it was cut.", "The surface energy isn't converged with thickness, or else the two slabs' spins or orbitals are in different states: a thinner slab gives 0.3 J/m².", "A calculation of the band edges in HSE06 failed.", "The surface stress isn't converged with thickness: a thinner slab gives 1.1 N/m.", "The remaining notes are on the crystal's structure and ground state.", "The crystal's relaxation began in space group C2/m with 12 atoms in the primitive cell, and didn't keep that symmetry.", "Without a U, the gap in r²SCAN of a compound with moments on an open d shell can be several times too narrow."]}, "run_times": {"this_property": ["The learned potential PET-OMat, first guess at the structure, which DFT may not use (24 atoms): 11 s on 4 vCPUs (AMD EPYC).", "The learned potential PET-OMat, screening and relaxations of candidate slabs, 4 runs: from 4.2 min (at most 96 atoms, 1 face) to 17 min (at most 96 atoms, 14 faces) on 16 vCPUs (AMD EPYC), summing to 35 min.", "r²SCAN relaxation in a fixed cell, 10 runs (spin-polarised, cell with vacuum): from 1.9 min (72 atoms, 12 k-points, 9 steps) to 7.2 min (72 atoms, 15 k-points, 12 steps) on 16 vCPUs, summing to 36 min.", "r²SCAN single point, 16 runs (spin-polarised): from 29 s (24 atoms, 120 k-points) to 4.9 min (48 atoms, 55 k-points, cell with vacuum) on 16 vCPUs, summing to 30 min.", "HSE06 single point with band energies (12 atoms, 48 k-points, bands at 6 k-points, spin-polarised): 47 s on 16 vCPUs (AMD EPYC).", "r²SCAN single point with band energies (12 atoms, 48 k-points, bands at 1 k-point, spin-polarised): 11 s on 4 vCPUs (AMD EPYC).", "r²SCAN single point with band energies, 4 runs (spin-polarised): from 10 s (12 atoms, 140 k-points, bands at 1 k-point) to 4.7 min (72 atoms, 24 k-points, bands at 22 k-points, cell with vacuum) on 16 vCPUs, summing to 12 min.", "HSE06 single point, 3 runs (48 atoms, 8 k-points, spin-polarised, cell with vacuum): 73 min to 4.3 h each on 16 vCPUs (AMD EPYC), summing to 6.7 h.", "HSE06 single point, unfinished (72 atoms, 6 k-points, spin-polarised, cell with vacuum): 5.2 h on 16 vCPUs (AMD EPYC).", "Together these used 220 vCPU-hours.", "These runs were for 4 cuts of its faces together."]}}